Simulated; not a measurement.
{"formula": "MgMn2FeC", "space_group": "P4/mmm", "property": "magnetic ground state among collinear orders", "method": {"name": "r²SCAN", "program": "dft", "known_error": "On metals of V to Ni other than oxides and halides in our tests, it told rightly whether a magnet has a net moment or is an antiferromagnet in 82 of 96, made strong magnets' net moments 14% too large on average, and gave moments to 13 of 22 that have no magnetic order. Its competing phases and elements may have used any of our builds. Put on one zero, their energies agreed within 0.13 meV per atom in nine of ten, but about one magnetic run in fifty ended in another state."}, "notes": ["The moments are spins alone, and a site's is that within a sphere whose radius is about 0.4 of its atom's shortest bond.", "r²SCAN puts the magnetic metals Cr, Fe and Co too low in energy beside many of their compounds, so one that has been made can seem unstable, most of all where that element is among its competing phases.", "Plain r²SCAN's moments in the antiferromagnetic metals that we tested were about right where the measured ones are large, but 1 to 2 μB too high where those are about 2 μB or less. Plain r²SCAN also gives moments, small or large, to many metals that have no magnetic order.", "r²SCAN's large moments on Mn made several metals' volumes over 5% too large in our tests."], "caution": "Some of these results are doubtful; see the notes after them.", "structure": {"cell": {"a": 4.051, "c": 3.861}, "sites": [["Mg", "1a", 0, 0, 0], ["Mn", "2e", 0, 0.5, 0.5], ["Fe", "1c", 0.5, 0.5, 0], ["C", "1d", 0.5, 0.5, 0.5]], "relaxed_in": "r²SCAN", "starting_structure": "a calculated one from the Alexandria database"}, "values": {"magnetic_order": "antiferromagnetic", "kind_of_order_is_decided_in_this_method": true, "net_moment_μB_per_formula_unit": 0.0, "site_moments_μB": {"Mg": [0.07, -0.07], "Mn": [3.0, -3.0], "Fe": [2.28, -2.28], "C": [0.16, -0.16, 0.0]}, "list_of_orders": [{"order": "the ground state's order (spins opposed in 1/4 of the Fe–Mn pairs at 2.80 Å and 1/4 of the Mn–Mn pairs at 2.87 Å)", "energy_meV_per_magnetic_atom": -9.0}, {"order": "parallel spins", "energy_meV_per_magnetic_atom": 0}, {"order": "spins opposed in 1/4 of the Fe–Mn pairs at 2.80 Å and half of the Mn–Mn pairs at 2.87 Å", "energy_meV_per_magnetic_atom": 23}, {"order": "Fe opposed to Mn (spins opposed in all of the Fe–Mn pairs at 2.80 Å and none of the Mn–Mn pairs at 2.87 Å)", "energy_meV_per_magnetic_atom": 96}]}, "ground_state": {"method": "r²SCAN", "program": "dft", "energy_above_hull_meV_per_atom": 53}, "notes_on_the_results": {"notes": ["By their coarse meshes of k-points, the list's energies can be several meV off.", "Spins are opposed in 1/4 of the Fe–Mn pairs at 2.80 Å and in 1/4 of the Mn–Mn pairs at 2.86 Å. The spins form (111) layers 2.3 Å apart, two up and two down.", "This is the lowest state found from 15 collinear starts. The list's distances and energies, per Mn or Fe atom, are from rougher runs with fewer k-points, on the structure relaxed from parallel spins. With the two compared states relaxed and with the full k-points, this state lies 19.0 meV per Mn or Fe atom below parallel spins. The list leaves out further states, from +29 up.", "By our own fit to the orders' energies, the couplings compete. So a non-collinear order, which this search leaves out, may be lower.", "In its magnetic order, a distortion strains the crystal by up to 0.9% and shifts atoms by up to 0.05 Å, which is averaged out in the structure that is given."]}}